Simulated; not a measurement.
{"formula": "Cs2PaOBr5", "space_group": "I4mm", "property": "Bader charges", "method": {"name": "r²SCAN+rVV10, with Bader's analysis of the density", "program": "our DFT code", "known_error": "In our tests on over 100 crystals, our DFT code's and VASP's mean charges of an element differed by 0.01 e in the median, and by about 0.3 e at most, in perchlorates, where our DFT code's match a calculation with all the electrons."}, "notes": ["Sites are numbered by element in the order of the structure's list, and are given only where an element's atoms differ by 0.05 e or more.", "A Bader charge is not an oxidation state: in a salt it's usually smaller, and in an alloy it also counts how the atoms share the space.", "Our own script averages the atoms' charges, and gives any maximum of the density on a bond between two like atoms of a non-metal or metalloid to those atoms.", "The values leave out spin–orbit coupling.", "The remaining notes are on the crystal's structure and ground state.", "Few compounds of Pa have been made, so a missing competing phase is likelier than usual.", "Where empty 5f levels set the gap, that in r²SCAN+rVV10 can be far narrower than a hybrid functional's, and we haven't tested it against measurement.", "With spin–orbit coupling a gap in r²SCAN+rVV10 is usually too narrow, so it needn't be nearer the real one than the gap without."], "values": {"mean_charges_e": {"Cs": 0.87, "Pa": 2.59, "O": -1.05, "Br": -0.66}, "charges_of_unlike_sites_e": {"Br1": -0.61, "Br2": -0.67}, "mean_basin_volumes_Å3": {"Cs": 39.5, "Pa": 18.7, "O": 23.4, "Br": 39.5}}, "structure": {"cell": {"a": 7.815, "c": 10.512}, "sites": [["Cs", "4b", 0, 0.5, 0], ["Pa", "2a", 0, 0, 0.236], ["O", "2a", 0, 0, 0.062], ["Br", "2a", 0, 0, 0.5002], ["Br", "8c", 0.2547, 0.2547, 0.2512]], "relaxed_in": "r²SCAN+rVV10", "starting_structure": "a calculated one from the Alexandria database"}, "ground_state": {"method": "r²SCAN+rVV10", "program": "our DFT code", "energy_above_hull_meV_per_atom": 27, "magnetic_order": "none"}, "run_times": {"this_property": ["Our DFT code, r²SCAN+rVV10 single point with Bader charges (9 atoms, 5×5×5 k-mesh): 56 s on 4 vCPUs (Intel Xeon)."]}}